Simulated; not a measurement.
{"formula": "Nb3WMn8", "space_group": "P3m1", "property": "orbital make-up of the electronic states", "method": {"name": "r²SCAN, with Löwdin's projections of the states", "program": "our DFT code", "known_error": "In our tests on 61 crystals, our DFT code and VASP agreed within 0.05 eV on a centre and 1 point on a share nine times in ten, but another choice of orbitals often changes a share by 10 to 60% of itself, and typically moves a centre by 0.1 eV, or by 0.3 for an early metal's d and 0.7 for a metal's p."}, "notes": ["Our DFT code projects the states on free atoms' orbitals, made orthogonal by Löwdin's method, and our own script averages over energy, so counts and shares are approximate.", "A shell's centre is the mean energy of the middle 80% of its filled states, over all its element's atoms, and its marks are the means around their 10% and 90% points. Its count includes its share of the bonds, so a formally empty shell has one too.", "Energies are from the Fermi level, and states are counted down to −12 eV, or −17 for Nb 4d and W 5d. A shell may have gaps between its marks, so its centre is a mean and needn't be a level. Weight in a distant band can pull a mark far out, and the centre too.", "Densities of states are of both spins, and are converged to about 5%, except beside narrow peaks and in dips. Those at the Fermi level are averaged over about 0.1 eV, so beside a steep edge they take in its tail.", "The rest of the states lies in shells that aren't named, such as most elements' outer s, or in no orbital, as between the atoms. Most metals' empty p shells aren't projected on, so their neighbours' counts and shares take in part of that weight.", "These states are calculated without spin–orbit coupling, which would split W 5d.", "The remaining notes are on the crystal's structure and ground state.", "A non-collinear magnetic order, of which none was calculated, may be lower.", "r²SCAN can give a metal moments that are too large, or that the real one lacks, and can choose the wrong order."], "caution": "The crystal's structure or ground state is in some doubt; see the notes after the results.", "values": {"filled_shells": {"Nb 4d": {"electrons_per_atom": 4.4, "centre_eV": -2.08, "lower_mark_eV": -4.5, "upper_mark_eV": -0.4}, "W 5d": {"electrons_per_atom": 5.1, "centre_eV": -2.14, "lower_mark_eV": -4.4, "upper_mark_eV": -0.5}, "Mn 3d": {"electrons_per_atom": 5.7, "centre_eV": -2.89, "lower_mark_eV": -4.4, "upper_mark_eV": -0.9}}, "states_at_the_fermi_level_per_eV_per_atom": 0.66, "mean_states_per_eV_per_atom_in_ranges_from_the_fermi_level": {"−1.5 to 0 eV": 1.06, "−0.3 to 0 eV": 0.75, "0 to 0.3 eV": 0.71, "0 to 1.5 eV": 1.05}, "shares_at_the_fermi_level_percent": {"Mn 3d": 44, "Nb 4d": 34, "W 5d": 9, "the rest": 13}, "states_at_the_fermi_level_per_eV_per_atom_of_its_element": {"Nb 4d": 0.89, "W 5d": 0.73, "Mn 3d": 0.43}}, "structure": {"cell": {"a": 4.987, "c": 8.001}, "sites": [["Nb", "1a", 0, 0, 0], ["Nb", "1a", 0, 0, 0.3666], ["Nb", "1b", "1/3", "2/3", 0.5094], ["W", "1b", "1/3", "2/3", 0.8677], ["Mn", "1c", "2/3", "1/3", 0.4357], ["Mn", "1c", "2/3", "1/3", 0.9355], ["Mn", "3d", 0.4942, 0.5058, 0.1842], ["Mn", "3d", 0.8387, 0.1613, 0.6878]], "relaxed_in": "r²SCAN", "starting_structure": "a calculated one from the Alexandria database"}, "ground_state": {"method": "r²SCAN", "program": "our DFT code", "energy_above_hull_meV_per_atom": 31, "magnetic_order": "antiferromagnetic"}, "notes_on_the_results": {"notes": ["Within 1.5 eV of the Fermi level the density of states, per eV and atom and averaged over about 0.1 eV, is highest (1.54) at −1.35 eV. It stays above half of that from −2.33 to −0.18 eV, which reaches beyond those 1.5 eV. Within 1.5 eV of the Fermi level it is lowest (0.64) at +0.10 eV.", "The remaining notes are on the crystal's structure and ground state.", "In its magnetic order, a distortion strains the crystal by up to 1.2% and shifts atoms by up to 0.08 Å, which is averaged out in the structure that is given."]}, "run_times": {"this_property": ["Our DFT code, r²SCAN single point with density of states (24 atoms, 140 k-points, 832-point k-mesh for the density of states, spin-polarised): 7.9 min on 16 vCPUs (AMD EPYC)."]}}